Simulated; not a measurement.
{"formula": "Hf3ZrO8", "space_group": "P1", "property": "Raman spectrum", "method": {"name": "harmonic modes at Γ, from force constants, Born charges and Raman tensors by perturbation theory in r²SCAN, with Placzek's formula for a powder's areas at 532 nm and 300 K, off resonance", "program": "The DFT code, with our own scripts for the modes, their symmetries and their areas", "known_error": "In our tests on 40 insulators, half of 110 measured Raman lines were met within 1.4%, and nine in ten within 7%; the line of largest area was the one that is measured strongest in 8 of 10 crystals (whose spectra we took from memory), and no efficiency was set against a measured one."}, "notes": ["Strongest means of largest area. Widths aren't calculated, and a narrow line may stand taller.", "Only a few kinds of bond are examined in naming a mode's motion, so it may also stretch others.", "The values leave out spin–orbit coupling.", "The remaining notes are on the crystal's structure and ground state.", "The gap in r²SCAN is typically 20 to 30% too narrow, by our tests."], "caution": "Some of these results are doubtful; see the notes after them.", "structure": {"cell": {"a": 5.041, "b": 5.069, "c": 5.256, "alpha": 90.09, "beta": 90.01, "gamma": 90.15}, "sites": [["Hf", "1a", 0, 0, 0], ["Hf", "1a", 0, 0.5007, 0.4353], ["Hf", "1a", 0.5346, 0.5004, 0.9356], ["Zr", "1a", 0.5329, 0.0008, 0.4989], ["O", "1a", 0.1954, 0.1417, 0.3358], ["O", "1a", 0.2008, 0.6429, 0.1035], ["O", "1a", 0.3369, 0.1406, 0.8374], ["O", "1a", 0.3373, 0.6371, 0.6027], ["O", "1a", 0.7301, 0.2514, 0.1981], ["O", "1a", 0.7312, 0.7498, 0.2353], ["O", "1a", 0.8069, 0.2504, 0.7001], ["O", "1a", 0.8076, 0.7491, 0.7367]], "relaxed_in": "r²SCAN", "starting_structure": "an ordered model of a disordered alloy, made by putting other elements into a structure from the Materials Project or the Crystallography Open Database and relaxing it with the learned potential PET-OMat"}, "values": {"lines_allowed_by_symmetry": 33, "strongest_line_cm-1": 373, "strongest_line_percent_of_area": 9, "strongest_line_efficiency_1e-9_per_cm_per_sr": 55, "total_efficiency_1e-9_per_cm_per_sr": 600, "lines": [{"frequency_cm-1": 123, "symmetry": "A", "area_percent_of_strongest": 68, "kinetic_energy_and_motion": "Hf 63%, O 32%"}, {"frequency_cm-1": 128, "symmetry": "A", "area_percent_of_strongest": 37, "kinetic_energy_and_motion": "Hf 88%"}, {"frequency_cm-1": 138, "symmetry": "A", "area_percent_of_strongest": 14, "kinetic_energy_and_motion": "Hf 83%"}, {"frequency_cm-1": 144, "symmetry": "A", "area_percent_of_strongest": 7, "kinetic_energy_and_motion": "Hf 85%"}, {"frequency_cm-1": 154, "symmetry": "A", "area_percent_of_strongest": 27, "kinetic_energy_and_motion": "Hf 65%, O 18%, Zr 16%"}, {"frequency_cm-1": 164, "symmetry": "A", "area_percent_of_strongest": 50, "kinetic_energy_and_motion": "Hf 45%, Zr 30%, O 24%"}, {"frequency_cm-1": 166, "symmetry": "A", "area_percent_of_strongest": 54, "kinetic_energy_and_motion": "Hf 57%, Zr 23%, O 21%"}, {"frequency_cm-1": 228, "symmetry": "A", "area_percent_of_strongest": 6, "kinetic_energy_and_motion": "O 84%"}, {"frequency_cm-1": 252, "symmetry": "A", "area_percent_of_strongest": 10, "kinetic_energy_and_motion": "O 47%, Hf 31%, Zr 22%"}, {"frequency_cm-1": 262, "symmetry": "A", "area_percent_of_strongest": 15, "kinetic_energy_and_motion": "Hf 49%, O 35%, Zr 17%"}, {"frequency_cm-1": 279, "symmetry": "A", "area_percent_of_strongest": 34, "kinetic_energy_and_motion": "O 45%, Zr 30%, Hf 25%"}, {"frequency_cm-1": 282, "symmetry": "A", "area_percent_of_strongest": 22, "kinetic_energy_and_motion": "O 46%, Zr 34%, Hf 19%"}, {"frequency_cm-1": 308, "symmetry": "A", "area_percent_of_strongest": 12, "kinetic_energy_and_motion": "O 92%"}, {"frequency_cm-1": 312, "symmetry": "A", "area_percent_of_strongest": 69, "kinetic_energy_and_motion": "O 81%"}, {"frequency_cm-1": 323, "symmetry": "A", "area_percent_of_strongest": 39, "kinetic_energy_and_motion": "O 92%"}, {"frequency_cm-1": 328, "symmetry": "A", "area_percent_of_strongest": 39, "kinetic_energy_and_motion": "O 77%; stretches Hf–O"}, {"frequency_cm-1": 338, "symmetry": "A", "area_percent_of_strongest": 68, "kinetic_energy_and_motion": "O 76%"}, {"frequency_cm-1": 373, "symmetry": "A", "area_percent_of_strongest": 100, "kinetic_energy_and_motion": "O 99%; stretches Hf–O"}, {"frequency_cm-1": 381, "symmetry": "A", "area_percent_of_strongest": 13, "kinetic_energy_and_motion": "O 88%; stretches Hf–O"}, {"frequency_cm-1": 393, "symmetry": "A", "area_percent_of_strongest": 10, "kinetic_energy_and_motion": "O 89%; stretches Hf–O"}, {"frequency_cm-1": 406, "symmetry": "A", "area_percent_of_strongest": 21, "kinetic_energy_and_motion": "O 98%"}, {"frequency_cm-1": 457, "symmetry": "A", "area_percent_of_strongest": 42, "kinetic_energy_and_motion": "O 96%; stretches Hf–O"}, {"frequency_cm-1": 480, "symmetry": "A", "area_percent_of_strongest": 18, "kinetic_energy_and_motion": "O 100%"}, {"frequency_cm-1": 484, "symmetry": "A", "area_percent_of_strongest": 18, "kinetic_energy_and_motion": "O 100%; stretches Hf–O"}, {"frequency_cm-1": 526, "symmetry": "A", "area_percent_of_strongest": 17, "kinetic_energy_and_motion": "O 99%"}, {"frequency_cm-1": 550, "symmetry": "A", "area_percent_of_strongest": 80, "kinetic_energy_and_motion": "O 99%; stretches Hf–O"}, {"frequency_cm-1": 580, "symmetry": "A", "area_percent_of_strongest": 9, "kinetic_energy_and_motion": "O 99%; stretches Hf–O"}, {"frequency_cm-1": 591, "symmetry": "A", "area_percent_of_strongest": 48, "kinetic_energy_and_motion": "O 99%; stretches Hf–O"}, {"frequency_cm-1": 632, "symmetry": "A", "area_percent_of_strongest": 42, "kinetic_energy_and_motion": "O 99%; stretches Hf–O"}, {"frequency_cm-1": 654, "symmetry": "A", "area_percent_of_strongest": 78, "kinetic_energy_and_motion": "O 99%; stretches Hf–O"}, {"frequency_cm-1": 678, "symmetry": "A", "area_percent_of_strongest": 10, "kinetic_energy_and_motion": "O 100%; stretches Hf–O"}, {"frequency_cm-1": 694, "symmetry": "A", "area_percent_of_strongest": 8, "kinetic_energy_and_motion": "O 100%; stretches Hf–O"}, {"frequency_cm-1": 737, "symmetry": "A", "area_percent_of_strongest": 3, "kinetic_energy_and_motion": "O 99%; stretches Hf–O"}], "optical_modes_by_where_symmetry_allows_them": {"Raman and infrared": "33A"}, "mean_electronic_permittivity": 4.79}, "ground_state": {"method": "r²SCAN", "program": "dft", "energy_above_hull_meV_per_atom": 20, "magnetic_order": "none"}, "notes_on_the_results": {"notes": ["The line at 550 cm⁻¹ is 80% as strong as the strongest, so the calculation's error could make them change places.", "In the vibration at 373 cm⁻¹, with the largest move of an atom taken as 0.1 Å, the first-order changes of length include −0.07 to +0.08 Å for Hf–O (2.03 to 2.25 Å long, and changing most at 2.14) and −0.07 to +0.08 Å for Zr–O (2.04 to 2.26 Å long, and changing most at 2.16).", "Polar modes are given at their transverse frequencies, with only the Raman area that is scattered within about 15 cm⁻¹ of those. Their longitudinal and oblique waves scatter at other frequencies, up to 790 cm⁻¹, and are left out of the lines, the total and the shares.", "A separate calculation of its harmonic spectrum, by frozen waves, found no imaginary mode at its own wavevectors."]}, "run_times": {"this_property": ["r²SCAN DFPT Γ-point phonons, permittivity and Born charges with their ground state (12 atoms, 90 k-points, further k-points of its own for the field's response): 76 s on 16 vCPUs (Intel Xeon).", "r²SCAN DFPT Raman tensors and χ⁽²⁾ with their ground state (12 atoms, 3×3×3 k-mesh, 4×4×4 k-mesh for the density and further k-points of its own for the field's response): 79 s on 16 vCPUs (AMD EPYC).", "Together these used 41 vCPU-minutes."]}}